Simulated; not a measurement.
{"formula": "Er5Au2Sb", "space_group": "I4/mcm", "property": "surface energy and work function", "of": {"face": "(1 0 1)", "terminations": ["Er, with Er at 0.09 Å and Er at 0.18 Å beneath it as cut", "Au, with Er at 0.44 Å beneath it as cut"]}, "method": {"name": "r²SCAN on a slab", "program": "our DFT code", "known_error": "In our r²SCAN tests, work functions were 0.2 eV too low on average and up to 0.7 (37 faces of 16 crystals), and five elements' mean surface energies within 21% of measurement; compounds' are untested."}, "notes": ["The surface stress is rough: in our test on one face of a metal, it went from 0.8 to 1.9 N/m with the mesh and the thickness.", "The cut breaks 15.0 Er–Er (3.50 to 3.72 Å), 11.6 Er–Au (2.96 to 3.09 Å), 8.3 Er–Sb (3.21 to 3.31 Å) and 1.7 Au–Au (3.10 Å) bonds per nm², for the two new faces together.", "The slab's two sides differ, so its energy and stress are their means, and any pair of numbers is in the order of the terminations.", "The slab is bare and stoichiometric. A learned potential (PET-OMat) chose its cut and starting positions, from which r²SCAN relaxed it, with its middle held. A reconstruction may have been missed, and no other thickness was tried.", "The values leave out spin–orbit coupling.", "The remaining notes are on the crystal's structure and ground state.", "Er is calculated as trivalent, with its 4f electrons held in the core, so their moment and levels are left out. Its PAW file is pslibrary's, regenerated with an added f projector that was set by agreement with VASP.", "The ground state's values with spin–orbit coupling are our DFT code's without it, plus the changes that VASP finds in r²SCAN, since our DFT code can't add it with our PAW files that hold 4f electrons in the core."], "values": {"mean_surface_energy_J_per_m2": 1.3, "work_function_eV": [3.08, 3.48], "mean_tensile_surface_stress_averaged_over_directions_N_per_m": 0.6, "outer_atoms_move_out_from_slab_middle_A": [{"Er": -0.21}, {"Au": -0.33}]}, "structure": {"cell": {"a": 7.963, "c": 12.822}, "sites": [["Er", "4c", 0, 0, 0], ["Er", "16l", 0.1553, 0.6553, 0.1419], ["Au", "8h", 0.3624, 0.8624, 0], ["Sb", "4a", 0, 0, 0.25]], "relaxed_in": "r²SCAN", "starting_structure": "a calculated one from the Materials Project", "slab": {"atoms": 32, "thickness_A": 13.5, "surface_cell": {"a": 7.96, "b": 8.53, "gamma": 117.8}}}, "ground_state": {"method": "r²SCAN", "program": "our DFT code", "energy_above_hull_meV_per_atom": 10, "magnetic_order_without_4f_moments": "none"}, "notes_on_the_results": {"notes": ["Another cut of this face gives 1.27 J/m²."]}, "run_times": {"this_property": ["The learned potential PET-OMat, first guess at the structure, which DFT may not use (16 atoms): 12 s on 4 vCPUs (AMD EPYC).", "The learned potential PET-OMat, screening and relaxations of candidate slabs, 3 runs (at most 112 atoms): from 61 s (1 face) to 4.9 min (13 faces) on 16 vCPUs (AMD EPYC), summing to 6.9 min.", "Our DFT code, r²SCAN relaxation in a fixed cell, 6 runs (cell with vacuum): from 27 s (32 atoms, 25 k-points, 5 steps) to 5.2 min (64 atoms, 15 k-points, 5 steps) on 16 vCPUs, summing to 14 min.", "Our DFT code, r²SCAN single point, 11 runs: from 29 s (32 atoms, 49 k-points, cell with vacuum) to 5.8 min (64 atoms, 28 k-points, cell with vacuum) on 16 vCPUs, summing to 21 min.", "Together these used 11 vCPU-hours.", "These runs were for 6 cuts of its faces together."]}}